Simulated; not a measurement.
{"formula": "K2LaPaS4", "space_group": "P2/m", "property": "magnetic ground state among collinear orders", "method": {"name": "r²SCAN+rVV10", "program": "dft", "known_error": "On compounds of Ce, Yb and the actinides in our tests, it told rightly whether a magnet has a net moment or is an antiferromagnet in 29 of 41, and gave moments to 30 of 43 that have no magnetic order. Its competing phases and elements may have used any of our builds. Put on one zero, their energies agreed within 0.13 meV per atom in nine of ten, but about one magnetic run in fifty ended in another state."}, "notes": ["The moments are spins alone, and a site's is that within a sphere whose radius is about 0.4 of its atom's shortest bond.", "The values with spin–orbit coupling rest on a further run, with no atom moved and the spins started along c. All the others leave it out.", "Few compounds of Pa have been made, so a missing competing phase is likelier than usual.", "A partly filled 5f shell has several states in r²SCAN, and a calculation can end in one that is up to 0.1 eV per atom above the lowest, with another gap and another ranking of the magnetic orders.", "The moments on protactinium are the spins alone, without the orbital moment, which opposes the spin and is usually as large or larger. The real moments on protactinium, and their order, may be quite different, or they may vanish.", "r²SCAN puts the filled 5f levels of protactinium too high and the empty ones too low, which can close a gap.", "r²SCAN+rVV10 can give a metal moments that are too large, or that the real one lacks, and can choose the wrong order."], "caution": "Some of these results are doubtful; see the notes after them.", "values": {"magnetic_order": "antiferromagnetic", "kind_of_order_is_decided_in_this_method": true, "net_moment_μB_per_formula_unit": 0.0, "site_moments_μB": {"La": [0.07, -0.07], "Pa": [1.25, -1.25]}, "with_spin_orbit": {"sizes_of_spin_moments_μB": {"Pa": 1.14}}, "without_it_on_the_same_k_points": {"sizes_of_spin_moments_μB": {"Pa": 1.25}}, "list_of_orders": [{"order": "the ground state's order (spins opposed in none of the Pa–Pa pairs at 4.14 Å, none at 7.23 Å and all at 7.70 Å)", "energy_meV_per_magnetic_atom": -5.6}, {"order": "parallel spins", "energy_meV_per_magnetic_atom": 0}, {"order": "spins opposed in none of the Pa–Pa pairs at 4.14 Å, all at 7.23 Å and all at 7.70 Å", "energy_meV_per_magnetic_atom": 9.3}, {"order": "spins opposed in none of the Pa–Pa pairs at 4.14 Å, all at 7.23 Å and none at 7.70 Å", "energy_meV_per_magnetic_atom": 10.5}, {"order": "spins opposed in all of the Pa–Pa pairs at 4.14 Å, all at 7.23 Å and all at 7.70 Å", "energy_meV_per_magnetic_atom": 88}]}, "structure": {"cell": {"a": 7.234, "b": 4.14, "c": 7.696, "beta": 108.12}, "sites": [["K", "1a", 0, 0, 0], ["K", "1e", 0.5, 0.5, 0], ["La", "1f", 0, 0.5, 0.5], ["Pa", "1g", 0.5, 0, 0.5], ["S", "2m", 0.2492, 0, 0.7144], ["S", "2n", 0.2727, 0.5, 0.2896]], "relaxed_in": "r²SCAN+rVV10", "starting_structure": "a calculated one from the Alexandria database"}, "ground_state": {"method": "r²SCAN+rVV10", "program": "dft", "energy_above_hull_meV_per_atom": 53}, "notes_on_the_results": {"notes": ["By their coarse meshes of k-points, the list's energies can be several meV off.", "Spins are parallel out to 7.23 Å, and opposed in all of the Pa–Pa pairs at 7.70 Å and in none at 8.28 Å. The spins form alternating (001) layers, 7.3 Å apart.", "This is the lowest state found from ten collinear starts. The list's distances and energies, per Pa, are from rougher runs with fewer k-points, on the structure relaxed from parallel spins. With the full k-points, and relaxed only where that promised a gain, this state lies 5.3 meV per Pa below parallel spins. Relaxing this order promised next to no gain, so its structure is the one to which the parallel start relaxed. The list leaves out further states, from +49 up.", "Spin–orbit coupling takes the ground state's density of states at the Fermi level from 0.35 to 0.46 per eV per atom."]}}